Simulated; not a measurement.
{"formula": "Tl5SbSe4", "space_group": "C2/m", "property": "relaxed structure and formation energy", "method": {"name": "r²SCAN+rVV10", "program": "our DFT code"}, "notes": ["A learned potential took the relaxation's first steps, and DFT finished it. No distortion of lower symmetry was looked for, except any that an order of spins or orbitals brings, so the crystal may be unstable against one.", "The values with spin–orbit coupling rest on a further run, with no atom moved. All the others leave it out. In our tests on six compounds, our DFT code and VASP differed by 0.01 eV per atom on average in the coupling's effect on the formation energy.", "The hull is built from a list of measured and predicted phases of these elements, in the same method. Most of those were relaxed by a learned potential and then loosely by DFT, which in a few left the potential's cell as it was.", "Without spin–orbit coupling, which lowers free atoms of Tl, Pb, Bi and Po, the cohesive energy is too high.", "A label such as Tl1 counts that element's sites, in the structure's order.", "The formation energy is relative to hcp Tl, rhombohedral Sb and trigonal Se.", "Our list of phases has no other structure of this formula, so none was compared.", "Its two gaps alone don't show whether spin–orbit coupling has inverted the bands.", "With spin–orbit coupling a gap in r²SCAN+rVV10 is usually too narrow, unless the bands are inverted, so it needn't be nearer the real one than the gap without."], "caution": "Some of these results are doubtful; see the notes after them.", "values": {"formation_energy_eV_per_atom": -0.387, "energy_above_hull_meV_per_atom": 34, "cohesive_energy_eV_per_atom": 2.92, "band_gap_eV": 0.27, "gap_is_direct": false, "least_direct_gap_eV": 0.32, "density_g_per_cm3": 8.06, "volume_Å3_per_atom": 30.07, "magnetic_order": "none", "formation_energy_with_spin_orbit_eV_per_atom": -0.334, "band_gap_with_spin_orbit_eV": 0.17, "least_direct_gap_with_spin_orbit_eV": 0.21, "dimensions_of_bonding": 3, "is_polar": false, "nearest_neighbours_Å": {"Sb–Se": 2.86, "Tl–Se": 2.94}, "neighbours": {"Tl1": "4 Se at 3.20 Å and 4 Tl at 3.53 Å", "Tl2": "3 Se (1 at 2.94 and 2 at 3.03 Å) and 4 Tl (2 at 3.57 and 2 at 3.71 Å)", "Tl3": "4 Se (2 at 2.98, 1 at 3.17 and 1 at 3.36 Å) and 4 Tl (2 at 3.53 and 2 at 3.71 Å) [1 more Se at 4.01 Å]", "Sb": "6 Se (2 at 2.86 and 4 at 2.90 Å) [SbSe₆ octahedron, angles 86 to 94°]", "Se1": "1 Sb at 2.86 Å and 5 Tl (2 at 2.98, 2 at 3.03 and 1 at 3.17 Å)", "Se2": "2 Sb at 2.90 Å and 4 Tl (1 at 2.94, 2 at 3.20 and 1 at 3.36 Å)"}, "lowest_mixture_of_other_formulas": [{"formula": "Tl3SbSe3", "space_group": "P2_13", "share_of_atoms": 0.7, "formation_energy_eV_per_atom": -0.42, "structure_is_from": "the Materials Project"}, {"formula": "Tl2Se", "space_group": "P3", "share_of_atoms": 0.3, "formation_energy_eV_per_atom": -0.424, "structure_is_by_analogy": true}], "energy_above_that_mixture_meV_per_atom": 34}, "structure": {"cell": {"a": 18.423, "b": 4.259, "c": 8.379, "beta": 113.84}, "sites": [["Tl", "2a", 0, 0, 0], ["Tl", "4i", 0.2951, 0, 0.1849], ["Tl", "4i", 0.3484, 0, 0.7226], ["Sb", "2c", 0, 0, 0.5], ["Se", "4i", 0.1607, 0, 0.5335], ["Se", "4i", 0.4635, 0, 0.2439]], "relaxed_in": "r²SCAN+rVV10", "before_relaxation": {"source": "a calculated one from the Alexandria database", "space_group": "C2/m", "cell": {"a": 18.983, "b": 4.314, "c": 8.544, "beta": 110.72}, "sites": [["Tl", "2a", 0, 0, 0], ["Tl", "4i", 0.3081, 0, 0.1853], ["Tl", "4i", 0.3435, 0, 0.706], ["Sb", "2c", 0, 0, 0.5], ["Se", "4i", 0.1587, 0, 0.5427], ["Se", "4i", 0.4744, 0, 0.2541]]}}, "notes_on_the_results": {"notes": ["With a gap as narrow as this crystal's, r²SCAN+rVV10 can put the wrong valley lowest, as it does in Ge.", "Through its 4 Se, Tl1 shares edges with 2 Tl and 2 Sb, and corners with 8 Tl (Tl–Se–Tl 65 to 112°) and 4 Sb. Through its 3 Se, Tl2 shares edges with 1 Tl and 2 Sb, and corners with 9 Tl (Tl–Se–Tl 73 to 176°). Through its 4 Se, Tl3 shares edges with 3 Tl and 2 Sb, and corners with 9 Tl (Tl–Se–Tl 65 to 176°) and 1 Sb. Through its 6 Se, Sb shares edges with 10 Tl and 2 Sb, and corners with 6 Tl.", "No moments survive from a start with parallel spins.", "The band gap is indirect, from the zone-boundary point k = (0.5, 0.5, 0) to a point near k = (0.65, 0.42, −0.19). At their nearest, the two edges' k-points lie 0.18 Å⁻¹ apart. The least direct gap lies at the zone-boundary point k = (0.5, 0.5, 0). Here k is in the reciprocal axes of the conventional cell.", "In r²SCAN+rVV10, a gap as narrow as this crystal's is often half the real one, or less."], "on_the_method": {"known_error": "On compounds with a large volume per atom in our tests, it missed measured formation enthalpies by 0.06 eV per atom and volumes by 1.7% on average. Its competing phases and elements may have used any of our builds. Put on one zero, their energies agreed within 0.13 meV per atom in nine of ten, but about one magnetic run in fifty ended in another state."}}, "run_times": {"relaxation_and_ground_state": ["The learned potential PET-MAD, first guess at the structure, which DFT may not use (10 atoms): 9 s on 4 vCPUs (AMD EPYC).", "Our DFT code, r²SCAN+rVV10 single point, 2 runs (10 atoms): 13 s (36 k-points, spin-polarised) and 16 s (48 k-points) on 4 vCPUs (Intel Xeon).", "Our DFT code, r²SCAN+rVV10 relaxation, 2 runs (10 atoms): 9 s (135 k-points, 2 steps) and 10 s (64 k-points, 8 steps) on 16 vCPUs (Intel Xeon).", "Our DFT code, r²SCAN+rVV10 single point with band energies, 2 runs (10 atoms, 80 k-points): 7 s (bands at 27 k-points) and 13 s (bands at 132 k-points) on 16 vCPUs (Intel Xeon).", "Our DFT code, r²SCAN+rVV10+SOC single point with band energies, 2 runs (10 atoms, 48 k-points): 14 s (bands at 10 k-points) and 18 s (with a search for the band edges over many further k-points) on 16 vCPUs (Intel Xeon).", "Together these used 21 vCPU-minutes."]}}